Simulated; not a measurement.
{"formula": "La2SnO2S3", "space_group": "Pnma", "property": "band gap under pressure", "method": {"name": "r²SCAN, from cells of slightly less and more volume with the shape and atoms relaxed, at 0 K", "program": "dft", "known_error": "In our tests of r²SCAN on nine mostly stiff crystals without moments, the gap's dE/d ln V was on average 1.0 eV from the measured one and its dE/dP 7 meV per GPa, though a soft crystal's error per GPa can be many times that."}, "notes": ["The slopes leave out spin–orbit coupling, which can change them.", "The remaining notes are on the crystal's structure and ground state.", "The gap in r²SCAN is typically 20 to 30% too narrow, by our tests."], "caution": "Some of these results are doubtful; see the notes after them.", "structure": {"cell": {"a": 5.895, "b": 19.171, "c": 5.882}, "sites": [["La", "8d", 0.2479, 0.063, 0.0019], ["Sn", "4c", 0.3462, 0.25, 0.4294], ["O", "8d", 0.0007, 0.0004, 0.7487], ["S", "4c", 0.2573, 0.25, 0.0186], ["S", "8d", 0.2437, 0.1339, 0.5128]], "relaxed_in": "r²SCAN", "starting_structure": "a calculated one from the Materials Project"}, "values": {"gap_slope_with_pressure_meV_per_GPa": -5.4, "gap_slope_with_log_volume_eV": 0.37, "least_direct_gap_slope_with_log_volume_eV": 0.37, "hydrostatic_bulk_modulus_GPa": 68.4}, "ground_state": {"method": "r²SCAN", "program": "dft", "energy_above_hull_meV_per_atom": 0, "band_gap_eV": 2.14, "band_gap_with_spin_orbit_eV": 2.1, "magnetic_order": "none"}, "notes_on_the_results": {"notes": ["With 2% less and more volume (steps of 0.02 in ln V), and the shape and atoms relaxed, the pressure changes by +1.43 and −1.31 GPa, which is a bulk modulus of 68.4 GPa. Each 1% of volume changes a by 0.29%, b by 0.36% and c by 0.35%.", "The r²SCAN gap changes by −9 meV when squeezed and by +5 meV when stretched, so dE/d ln V is 0.37 eV and dE/dP is −5.4 meV per GPa. The two sides differ, so that slope is rough.", "The gap stays direct, so the least direct gap has nearly the same slope.", "A slope of under 1 eV in the volume is within the method's error, so even its sign is unsure."]}, "run_times": {"this_property": ["r²SCAN relaxation in a fixed cell, 6 runs (32 atoms, 80 k-points): from 39 s to 65 s (both of those: 3 steps) on 16 vCPUs (AMD EPYC), summing to 5.5 min.", "r²SCAN single point with band energies, 3 runs (32 atoms, 16 k-points, bands at 25 k-points): 19 to 26 s each on 16 vCPUs (AMD EPYC), summing to 67 s.", "Together these used 1.8 vCPU-hours."]}}